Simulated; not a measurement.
{"formula": "K2Si4O9", "space_group": "P6_3/m", "property": "electric field gradients and quadrupole couplings", "method": {"name": "r²SCAN", "program": "dft", "known_error": "In our tests on 74 crystals, 83 quadrupole couplings of various elements lay typically 10% from the measured ones, and within 25% four times in five, though small ones can be far off."}, "notes": ["The gradients are for atoms at rest. Vzz is the tensor's principal value of largest size. A coupling is the size of eQVzz/h, for the isotope's tabulated quadrupole moment Q (Stone, IAEA, INDC(NDS)-0833, 2021). A site's number counts its element's sites in the structure's order.", "The remaining notes are on the crystal's structure and ground state.", "The measured crystal that matches it was made under high pressure, and may be only metastable at normal pressure.", "The gap in r²SCAN is typically 20 to 30% too narrow, by our tests."], "caution": "Some of these results are doubtful; see the notes after them.", "values": {"sites": {"K": {"Vzz_1e21_V_per_m2": 3.19, "asymmetry": 0.0, "Vzz_axis": "along c", "isotope": "39K", "quadrupole_coupling_size_MHz": 4.66, "highest_NQR_line_MHz": 2.33}, "Si1": {"Vzz_1e21_V_per_m2": -0.5, "asymmetry": 0.0}, "Si2": {"Vzz_1e21_V_per_m2": 3.63, "asymmetry": 0.81}, "O1": {"Vzz_1e21_V_per_m2": 7.79, "asymmetry": 0.4, "isotope": "17O", "quadrupole_coupling_size_MHz": 4.82, "highest_NQR_line_MHz": 1.41}, "O2": {"Vzz_1e21_V_per_m2": 8.48, "asymmetry": 0.23, "isotope": "17O", "quadrupole_coupling_size_MHz": 5.25, "highest_NQR_line_MHz": 1.56}}}, "structure": {"cell": {"a": 6.615, "c": 9.533}, "sites": [["K", "4f", "1/3", "2/3", 0.0569], ["Si", "2b", 0, 0, 0], ["Si", "6h", 0.3652, 0.1308, 0.25], ["O", "6h", 0.4907, 0.4174, 0.25], ["O", "12i", 0.0214, 0.7898, 0.6061]], "relaxed_in": "r²SCAN", "starting_structure": "a measured one from the Crystallography Open Database"}, "ground_state": {"method": "r²SCAN", "program": "dft", "energy_above_hull_meV_per_atom": 0, "magnetic_order": "none"}, "notes_on_the_results": {"notes": ["Where the asymmetry is near 1, Vzz's sign and axis say little."]}, "run_times": {"this_property": ["r²SCAN single point with electric field gradients (30 atoms, 144 k-points): 11 s on 16 vCPUs (AMD EPYC)."]}}